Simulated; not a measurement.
{"formula": "ZrO2", "space_group": "P4_2/nmc", "property": "point defect", "of": {"defect": "interstitial Cr"}, "method": {"name": "HSE06 supercell at one k-point, with the atoms relaxed from where r²SCAN left them after a search in PBEsol, and corrected for its size", "program": "VASP 6.6.1, with our DFT code for the band gap and the permittivities, and pydefect 0.10.1 for the correction", "known_error": "Twelve levels of V to Ni in five semiconductors, none an oxide or halide, lay 0.2 eV too near the valence band on average and up to 0.75; those tests had no relaxation in the hybrid. This method failed a later check on impurities of many sorts, though it would have passed without the cases in Ge. It missed 11 of 52 measured levels, and we allowed at most a fifth. With each missed one put at a band edge, it was off by 17% of the gap on average, and a guess of mid-gap by 24%. That leaves out 54 more, which it hadn't settled or hadn't been run for. Of the 33 in hosts other than Ge it missed 2, and was off by 9%, against that guess's 24%."}, "notes": ["Charges from +6 to 0 were calculated, in a supercell of 60 atoms whose images lie 9.6 Å apart. There, at one mean-value k-point, away from Γ, VASP relaxed 36 defect structures with PBEsol, and then, with r²SCAN, the best at each charge that the defect held. A relaxation stops, often at its first step in the second functional, once it is predicted to gain under 4 meV more in the first or 8 meV in the second, and that gain is counted. One that runs out of steps may have up to 50 meV left. The size correction (after Kumagai and Oba) uses a static permittivity of 18 to 75 by axis.", "Only its likeliest places were calculated, so a lower one may have been missed. Only the nearest neighbours are listed, so longer bonds may be left out.", "The remaining notes are on the crystal's structure and ground state.", "The gap in r²SCAN is typically 20 to 30% too narrow, by our tests."], "caution": "Some of these results are doubtful; see the notes after them.", "values": {"host_band_gap_eV": 5.72, "stable_charges": [5, 4, 3, 1, 0], "further_charges_may_be_stable": true, "transition_levels": [{"charges": "+5/+4", "above_valence_band_eV": 1.27, "below_conduction_band_eV": 4.44}, {"charges": "+4/+3", "above_valence_band_eV": 1.43, "below_conduction_band_eV": 4.29}, {"charges": "+3/+1", "above_valence_band_eV": 3.91, "below_conduction_band_eV": 1.81}, {"charges": "+1/0", "above_valence_band_eV": 4.96, "below_conduction_band_eV": 0.76}]}, "structure": {"origin_choice": 2, "cell": {"a": 3.601, "c": 5.228}, "sites": [["Zr", "2a", 0.75, 0.25, 0.75], ["O", "4d", 0.25, 0.25, 0.0532]], "relaxed_in": "r²SCAN", "starting_structure": "a calculated one from the Materials Project"}, "ground_state": {"method": "r²SCAN", "program": "our DFT code", "energy_above_hull_meV_per_atom": 27, "magnetic_order": "none"}, "notes_on_the_results": {"notes": ["VASP then relaxed the perfect cell and eight of the defect's structures in HSE06, on the same lattice. The perfect cell's atoms hardly moved. The valence-band top is the perfect cell's highest level, moved by r²SCAN's step from its k-point to the true top. The gap of 5.72 eV is HSE06's by our DFT code on r²SCAN's structure, plus the 0.01 eV by which relaxing widened it at the cell's k-point.", "With r²SCAN, VASP also ran the states that are stable or nearly so in a larger supercell, of 144 atoms whose images lie 12.7 Å apart, but not every run there finished and came to rest. So they all keep the first cell's energies.", "As the Fermi level rises through the gap, the defect's charge goes from +5 to +4, then +3, then +1, then 0. (+5/+4) lies 1.27 eV above the valence-band top and 4.44 eV below the conduction-band bottom. (+4/+3) lies 1.43 eV above the valence-band top and 4.29 eV below the conduction-band bottom. (+3/+1) lies 3.91 eV above the valence-band top and 1.81 eV below the conduction-band bottom. It takes more than one electron at once, but there the charge +2 lies 0.00 eV higher, so near that a negative U isn't shown. (+1/0) lies 4.96 eV above the valence-band top and 0.76 eV below the conduction-band bottom. No negative state was found to be stable in the gap.", "Counting from the valence-band top, the study from r²SCAN's energies, in HSE06's gap of 5.71 eV on r²SCAN's structure, has (+6/+5) at 0.23 eV; (+5/+4) at 1.36 eV; (+4/+3) at 1.77 eV; (+3/+1) at 3.75 eV; (+1/0) at 4.72 eV.", "At a charge of +4, with two unpaired electrons and 94% of the atoms' spin on one Cr, it has 6 O at 1.79 to 2.03 Å. At a charge of +3, with three unpaired electrons and 95% of the atoms' spin on one Cr, it has 6 O at 1.93 to 1.97 Å. At a charge of +5, with three unpaired electrons and 64% of the atoms' spin on one Cr, it has 6 O at 1.78 to 2.03 Å. At a charge of +1, with one unpaired electron and 87% of the atoms' spin on one Cr, it has 6 O at 2.03 to 2.09 Å. At a charge of 0, it has 6 O at 2.03 to 2.14 Å and 1 Zr at 2.43 Å.", "The defect's own relaxation in HSE06 gained 0.08 eV at +6, 0.02 eV at +5, 0.04 eV at +4, 0.03 eV at +3, 0.01 eV at +2, 0.02 eV at +1 and 0.02 eV at 0.", "The following capture's numbers are only for information, and aren't settled, since one of its two states isn't counted as stable. At a charge of +1 the defect can capture a hole from the valence-band top, which frees 3.91 eV. The atoms then move, by 2.2 amu^½ Å in mass-weighted distance, and give 0.93 eV to phonons, so the emission peaks at 2.98 eV. Of that relaxation, 0.41 eV is the correction for the cell's size, mostly for the ions' polarisation beyond it. The motion and its forces are only those within the cell. By the forces that set off that motion, the phonons' mean energy is 58 meV, and so the Huang–Rhys factor is 16. That makes the band 0.55 eV wide at half its height in the cold, and 0.61 eV at 300 K. The two states' parabolas cross 2.4 eV up, which is the classical barrier to capture without light. Any error in HSE06's gap passes into these energies. This capture is at the level (+2/+1), 3.91 eV above the valence-band top and 1.81 eV below the conduction-band bottom. That isn't among the levels above, since the state at a charge of +2 misses being stable by 0.00 eV where it comes nearest. In that state, with two unpaired electrons and 93% of the atoms' spin on one Cr, it has 6 O at 2.02 Å.", "Where Cr has a partly filled d or f shell, its levels are less sure, since its starting structures and spins come from semilocal functionals, and a hybrid too can misplace such a shell. No run was made at a negative charge, since the search stops where PBEsol shows no level of the defect's own for more electrons, so such a state isn't ruled out. At a charge of +5 the correction for the cell's size is 2.3 eV. It takes the charge as a point, and hasn't been tested here at so high a charge, so what rests on that state is less sure than usual.", "The charge +4 is stable by only 0.08 eV, which is within this method's error, so it may not be stable at all. HSE06 often makes so wide a gap too narrow, by a few tenths of an eV or, in the widest, by over 2 eV, so levels may lie further from one edge or both than is given, and one just inside the true gap may be missed.", "The functionals r²SCAN, HSE06 and DD-RSH-CAM agree that this defect can turn positive (a donor level), but not on its charges: in r²SCAN it is stable at a charge of +6, +5, +4, +3, +1 and 0; in HSE06 at +5, +4, +3, +1 and 0; in DD-RSH-CAM at +5, +3, +1 and 0. A level counts here however deep it is, and needn't dope the crystal. Further charges may be stable in each. Of the levels that can be compared, (+3/+1) differs most: r²SCAN, HSE06 and DD-RSH-CAM put it 66%, 68% and 75% of the way up their gaps, and differ by 9% of the gap. These results aren't independent: each hybrid starts from r²SCAN's structures and spins and tries no other charge, and r²SCAN takes HSE06's band edges.", "Across a series of dopants between the atoms in this crystal, r²SCAN, HSE06 and DD-RSH-CAM mostly agree on the trend of the levels that all three give as values. Among 11 dopants, 33 pairs of those levels have the same charges and lie at least 5% of the gap apart in some functional, and all three put 28 of these pairs in the same order. That leaves out any level that one of them doesn't settle, on which they may agree less. On whether a dopant can turn positive, negative, both or neither anywhere in the gap, they agree for 10 of the 11 whose stable charges all three give.", "The remaining notes are on the crystal's structure and ground state.", "The crystal lies 27 meV per atom above another structure of this formula, a measured one (COD 2300296) in space group P2_1/c."]}, "run_times": {"this_property": ["Our DFT code, r²SCAN single point (6 atoms, 150 k-points): 6 s on 4 vCPUs (Intel Xeon).", "Our DFT code, HSE06 single point with band energies (6 atoms, 72 k-points, bands at 4 k-points): 11 s on 16 vCPUs (AMD EPYC).", "Our DFT code, r²SCAN single point with band energies (6 atoms, 256 k-points, bands at 4 k-points): 9 s on 4 vCPUs (Intel Xeon).", "Our DFT code, r²SCAN DFPT Γ-point phonons, permittivity and Born charges with their ground state (6 atoms, 150 k-points, further k-points of its own for the field's response): 19 s on 4 vCPUs (AMD EPYC).", "pydefect, finite-size charge corrections, 66 runs: 1 to 3 s each on 4 vCPUs, summing to 2.6 min.", "Its runs, timed or not, include those on the perfect crystal, and the semilocal search for the defect's structures."]}}